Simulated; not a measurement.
{"formula": "Ti7TaC8", "space_group": "Fm-3m", "property": "relaxed structure and formation energy", "method": {"name": "r²SCAN", "program": "dft", "known_error": "On alloys and other crystals with few anions or none in our tests, it missed measured formation enthalpies by 0.05 eV per atom and volumes by 1.5% on average. Its competing phases and elements may have used one too. Put on one zero, their energies agreed within 0.13 meV per atom in nine of ten, but about one magnetic run in fifty ended in another state."}, "notes": ["A learned potential took the relaxation's first steps, and DFT finished it. No distortion of lower symmetry was looked for, except any that an order of spins or orbitals brings, so the crystal may be unstable against one.", "The values with spin–orbit coupling rest on a further run, with no atom moved. All the others leave it out.", "The hull is built from a list of measured and predicted phases of these elements, in the same method. Most of those were relaxed by a learned potential and then loosely by DFT, which in a few left the potential's cell as it was.", "In our tests the cohesive energies of 22 transition metals missed by 0.4 eV per atom on average, and a compound carries its elements' errors in proportion.", "The states at the Fermi level are averaged over about 0.1 eV.", "A label such as Ti1 counts that element's sites, in the structure's order.", "The formation energy is relative to ω-Ti (lower in r²SCAN than its usual form), bcc Ta and graphite.", "Our list of phases has no other structure of this formula, so none was compared."], "structure": {"cell": {"a": 8.693}, "sites": [["Ti", "4a", 0, 0, 0], ["Ti", "24d", 0, 0.25, 0.25], ["Ta", "4b", 0.5, 0.5, 0.5], ["C", "8c", 0.25, 0.25, 0.25], ["C", "24e", 0.2489, 0, 0]], "relaxed_in": "r²SCAN", "before_relaxation": {"source": "an ordered model of a disordered alloy, made by putting other elements into a structure from the Materials Project or the Crystallography Open Database and relaxing it with the learned potential PET-OMat", "space_group": "Fm-3m", "cell": {"a": 8.714}, "sites": [["Ti", "4a", 0, 0, 0], ["Ti", "24d", 0, 0.25, 0.25], ["Ta", "4b", 0.5, 0.5, 0.5], ["C", "8c", 0.25, 0.25, 0.25], ["C", "24e", 0.2486, 0, 0]]}}, "values": {"formation_energy_eV_per_atom": -0.98, "energy_above_hull_meV_per_atom": 0, "cohesive_energy_eV_per_atom": 7.33, "band_gap_eV": 0.0, "states_at_fermi_level_per_eV_per_atom": 0.17, "unenhanced_sommerfeld_coefficient_mJ_per_K2_per_mol_of_atoms": 0.39, "density_g_per_cm3": 6.19, "volume_Å3_per_atom": 10.26, "magnetic_order": "none", "formation_energy_with_spin_orbit_eV_per_atom": -0.979, "band_gap_with_spin_orbit_eV": 0.0, "states_at_fermi_level_with_spin_orbit_per_eV_per_atom": 0.17, "dimensions_of_bonding": 3, "is_polar": false, "nearest_neighbours_Å": {"Ti–C": 2.16, "Ta–C": 2.18}, "neighbours": {"Ti1": "6 C at 2.16 Å and 12 Ti at 3.07 Å [TiC₆ octahedron]", "Ti2": "6 C at 2.17 Å, 10 Ti at 3.07 Å and 2 Ta at 3.07 Å [TiC₆ octahedron]", "Ta": "6 C at 2.18 Å and 12 Ti at 3.07 Å [TaC₆ octahedron]", "C1": "6 Ti at 2.17 Å", "C2": "5 Ti (1 at 2.16 and 4 at 2.17 Å) and 1 Ta at 2.18 Å"}, "lowest_mixture_of_other_formulas": [{"formula": "Ti5TaC6", "space_group": "C2/m", "share_of_atoms": 0.75, "formation_energy_eV_per_atom": -0.977, "structure_is_from": "Alexandria"}, {"formula": "TiC", "space_group": "Fm-3m", "share_of_atoms": 0.25, "formation_energy_eV_per_atom": -0.98, "structure_is_from": "the Materials Project"}], "energy_above_that_mixture_meV_per_atom": -2}, "notes_on_the_results": {"notes": ["Through its 6 C, Ti1 shares edges with 12 Ti, and corners with 6 Ta. Through its 6 C, Ti2 shares edges with 10 Ti and 2 Ta, and corners with 6 Ti (Ti–C–Ti 180°). Through its 6 C, Ta shares edges with 12 Ti, and corners with 6 Ti.", "No lower state came from starting with parallel spins."]}, "run_times": {"relaxation_and_ground_state": ["The learned potential PET-MAD, first guess at the structure, which DFT may not use (16 atoms): 11 s on 4 vCPUs (Intel Xeon).", "r²SCAN single point, 5 runs (16 atoms): from 5 s (4×4×4 k-mesh, spin-polarised) to 13 s (6×6×6 k-mesh, spin-polarised, light settings) on 4 vCPUs, summing to 46 s.", "r²SCAN relaxation (16 atoms, 6×6×6 k-mesh, 5 steps): 10 s on 4 vCPUs (Intel Xeon 6975P-C).", "r²SCAN single point with band energies (16 atoms, 7×7×7 k-mesh, bands at 68 k-points): 13 s on 4 vCPUs (Intel Xeon 6975P-C).", "r²SCAN single point with density of states (16 atoms, 5×5×5 k-mesh, 10×10×10 k-mesh for the density of states): 8 s on 4 vCPUs (Intel Xeon 6975P-C).", "r²SCAN+SOC single point with density of states (16 atoms, 5×5×5 k-mesh, 10×10×10 k-mesh for the density of states): 3 s on one H100 GPU.", "Together these used 5.9 vCPU-minutes and 3 s of an H100."]}}